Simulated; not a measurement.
{"formula": "Ge2OF2", "space_group": "C2/m", "property": "band gap", "method": {"name": "HSE06, without phonons or spin–orbit coupling, but for the values that name the coupling", "program": "dft"}, "notes": ["HSE06's band edges were sought on its k-mesh, at points where the ground state's bands lie at or near their edges, and where its own levels pointed to a narrower gap. So a place that symmetry doesn't fix is usually taken from those bands, and is only rough.", "Coordinates of k are in the reciprocal axes of the conventional cell."], "structure": {"cell": {"a": 8.697, "b": 7.783, "c": 4.743, "beta": 100.43}, "sites": [["Ge", "4g", 0, 0.1899, 0], ["Ge", "4i", 0.2772, 0, 0.5178], ["O", "4i", 0.1092, 0, 0.2015], ["F", "8j", 0.1729, 0.1713, 0.7011]], "relaxed_in": "r²SCAN+rVV10", "starting_structure": "a calculated one from the Alexandria database"}, "values": {"band_gap_eV": 4.19, "gap_type": "indirect", "valence_top_at": "near k = (0.21, 0, −0.23)", "conduction_bottom_at": "near k = (0, 0.71, 0.48)", "least_direct_gap_eV": 4.39, "least_direct_gap_at": "near k = (0.02, 0.35, 0.06)", "band_gap_with_spin_orbit_eV": 4.18}, "ground_state": {"method": "r²SCAN+rVV10", "program": "dft", "energy_above_hull_meV_per_atom": 71, "band_gap_eV": 3.5, "magnetic_order": "none"}, "notes_on_the_results": {"notes": ["The gap with spin–orbit coupling is HSE06's, less the 0.01 eV that the coupling takes from the gap in r²SCAN on this structure."], "on_the_method": {"known_error": "In our tests on crystals other than halides to which it gave 4 to 6 eV, HSE06 missed 14 measured band gaps by 0.4 eV on average, nearly always too narrow, and 28 edges of absorption by as much, either way."}}, "run_times": {"this_property": ["HSE06 single point with band energies (10 atoms, 32 k-points, bands at 4 k-points): 15 s on 16 vCPUs (AMD EPYC).", "r²SCAN single point, 2 runs (10 atoms): 8 s (60 k-points) and 15 s (256 k-points) on 4 vCPUs (AMD EPYC).", "r²SCAN single point with band energies, 3 runs (10 atoms, 60 k-points): from 13 s (bands at 65 k-points) to 20 s (bands at 130 k-points) on 4 vCPUs (AMD EPYC), summing to 48 s.", "r²SCAN+SOC single point with band energies (10 atoms, 60 k-points, with a search for the band edges over many further k-points): 13 s on 16 vCPUs (AMD EPYC).", "Together these used 12 vCPU-minutes.", "Of these, the runs added for a study of the band edges with spin–orbit coupling (methods run: r²SCAN, r²SCAN+SOC) used 8.2 vCPU-minutes.", "A calculation may also rest on runs that weren't added for it."]}}